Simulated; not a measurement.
{"formula": "CaWO4", "space_group": "I4_1/a", "property": "a first look at the mean thermal expansion and, from orthorhombic up, each axis's", "method": {"name": "quasi-harmonic phonons in a learned potential, starting from the crystal as relaxed in r²SCAN", "program": "the learned potential PET-MAD", "settings": {"potential": "PET-MAD"}, "run_in": "PET-MAD", "by_quantity": ["bulk modulus: PET-MAD, Reuss's bound at 300 K, on a structure that the potential relaxed and DFT didn't", "Grüneisen parameter: PET-MAD, quasi-harmonic to first order, on a structure that the potential relaxed and DFT didn't, at 300 K", "heat capacity: PET-MAD, quasi-harmonic to first order, at constant pressure, on a structure that the potential relaxed and DFT didn't, at 300 K", "linear thermal expansion: PET-MAD, quasi-harmonic to first order, on a structure that the potential relaxed and DFT didn't, at 300 K; a mean over directions", "mean linear thermal expansion: PET-MAD, quasi-harmonic to first order, on a structure that the potential relaxed and DFT didn't; a mean over directions"], "in_general": "The potential, not DFT, relaxes the crystal, whose phonons are calculated with it pulled and pushed. Grüneisen's relation gives the expansion, at the volume of 0 K. A potential's phonons can change erratically with strain. Which axis expands most is often wrong. The potential gives the forces and stresses. Our own scripts relax the crystal and take its compliance and force constants by finite differences, phonopy interpolates those, and the scripts sum over the modes.", "caveats": ["This first-order formula was chosen here over the full quasi-harmonic one because it matched measured expansions better, and this crystal may have been among those compared."]}, "caution": "Some of these results are doubtful; see the notes after them.", "values": {"mean_linear_thermal_expansion_at_300_K_by_a_learned_potential_in_10⁻⁶/K": 10.9, "mean_linear_thermal_expansion_from_300_to_1000_K_by_a_learned_potential_in_10⁻⁶/K": 12.1, "mean_Grüneisen_parameter_at_300_K_by_a_learned_potential": 1.14, "thermal_pressure_coefficient_at_300_K_by_a_learned_potential_in_MPa/K": 2.75, "Reuss_bulk_modulus_at_300_K_by_a_learned_potential_in_GPa": "82.2 (and 86.6 at 0 K without vibrations)", "heat_capacity_at_constant_pressure_at_300_K_by_a_learned_potential_in_J/(K·mol_of_atoms)": 19.2, "thermal_expansion_along_a_at_300_K_by_a_learned_potential_in_10⁻⁶/K": 10.5, "thermal_expansion_along_b_at_300_K_by_a_learned_potential_in_10⁻⁶/K": 10.5, "thermal_expansion_along_c_at_300_K_by_a_learned_potential_in_10⁻⁶/K": 11.6}, "structure": {"origin_choice": 2, "cell": {"a": 5.241, "c": 11.345}, "sites": [["Ca", "4a", 0, 0.25, 0.125], ["W", "4b", 0, 0.25, 0.625], ["O", "16f", 0.1539, 0.0086, 0.7109]], "relaxed_in": "r²SCAN", "starting_structure": "a measured one from the Crystallography Open Database"}, "notes_on_the_results": {"notes": ["Thermal expansion, quasi-harmonic to first order, in the learned potential PET-MAD, which learned r²SCAN. The potential itself relaxed the crystal, to 13.03 Å³ per atom, and every value here is for that structure, which DFT didn't relax. The phonons are on a dense mesh, with the crystal pulled and pushed a little. The axes are those of its cell in I4_1/a, with a = 5.24 and c = 11.39 Å. The values along them are very unsure: the length of our pulls alone can part two equivalent directions by 10 × 10⁻⁶/K, as it did when hcp Zr was treated as orthorhombic. It leaves out electrons, spins, defects, melting and other changes of phase, and any anharmonicity beyond the modes' shift with strain.", "At 300 K the mean linear coefficient is 10.9 × 10⁻⁶/K: 10.5 across c and 11.6 along c. The mean coefficient is 5.6 at 100 K, 9.4 at 200 K, 11.6 at 400 K, 11.9 at 500 K, 12.3 at 700 K, 12.5 at 1000 K and 12.6 at 1300 K, and averages 12.1 from 300 to 1000 K. The modes and the stiffness are kept as at 0 K, so a real crystal's coefficient usually rises further when hot.", "At 300 K the coefficient is the mean Grüneisen parameter, 1.14, times the heat capacity, 2.40 J/(K cm³), over three times the bulk modulus, 84.2 GPa by Reuss's bound, all at the volume that zero-point motion gives at 0 K. The first two multiply to the thermal pressure coefficient, by which the pressure rises at fixed volume: 2.75 MPa/K.", "The lowest third of the modes, at 127 cm⁻¹ on average and with 41% of their kinetic energy on W, have a Grüneisen parameter of 1.12, and add 4.5 × 10⁻⁶/K to the mean coefficient. For the middle third (278 cm⁻¹, 74% on O) those are 1.42 and 5.1, and for the highest (681 cm⁻¹, 93% on O) 0.67 and 1.3.", "If the cell were held, the thermal pressure would grow by 2.85 across c and 2.60 along c, in MPa/K. The compliances that turn that into strain, at the volume of 0 K, are S₁₁ + S₁₂ = 5.77, S₁₃ = −2.28 and S₃₃ = 9.46 per TPa.", "Zero-point motion changes the static crystal's volume by +0.73%, and warming to 300 K by a further +0.61%. That takes the bulk modulus from the static crystal's 86.6 GPa to 82.2. The heat capacity at 300 K is 19.0 J/(K·mol of atoms) at constant volume, and 19.2 at constant pressure."], "on_the_method": {"caveats": ["The phonons are on a dense mesh, with the crystal pulled and pushed a little. The axes are those of its cell in I4_1/a, with a = 5.24 and c = 11.39 Å. The values along them are very unsure: the length of our pulls alone can part two equivalent directions by 10 × 10⁻⁶/K, as it did when hcp Zr was treated as orthorhombic. It leaves out electrons, spins, defects, melting and other changes of phase, and any anharmonicity beyond the modes' shift with strain."]}}, "run_times": {"this_calculation": ["The learned potential PET-MAD, relaxation (12 atoms): 14 s on 4 vCPUs (AMD EPYC).", "The learned potential PET-MAD, relaxation, and quasi-harmonic phonons in supercells (12-atom unit cell): 2.0 min on 4 vCPUs (AMD EPYC).", "Together these used 9.1 vCPU-minutes."]}}